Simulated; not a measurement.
{"formula": "C2H6AlF4N5", "space_group": "Fdd2", "property": "band gap under pressure", "method": {"name": "r²SCAN+rVV10, from cells of slightly less and more volume with the shape and atoms relaxed, at 0 K", "program": "dft", "known_error": "In our tests of r²SCAN on nine mostly stiff crystals without moments, the gap's dE/d ln V was on average 1.0 eV from the measured one and its dE/dP 7 meV per GPa, though a soft crystal's error per GPa can be many times that."}, "notes": ["The remaining notes are on the crystal's structure and ground state.", "The gap in r²SCAN+rVV10 is typically 20 to 30% too narrow, by our tests."], "caution": "Some of these results are doubtful; see the notes after them.", "structure": {"cell": {"a": 20.472, "b": 35.799, "c": 3.597}, "sites": [["Al", "16b", 0.0668, 0.0139, 0.038], ["C", "16b", 0.0158, 0.3309, 0.8319], ["C", "16b", 0.0588, 0.3868, 0.9039], ["N", "16b", -0.001, 0.1109, 0.2375], ["N", "16b", 0.012, 0.2936, 0.8467], ["N", "16b", 0.0275, 0.146, 0.189], ["N", "16b", 0.0697, 0.35, 0.96], ["N", "16b", 0.0985, 0.4142, 0.0049], ["H", "16b", 0.0255, 0.0878, 0.1683], ["H", "16b", 0.0329, 0.2183, 0.3202], ["H", "16b", 0.0449, 0.2796, 1.0041], ["H", "16b", 0.0877, 0.4407, 0.9337], ["H", "16b", 0.1092, 0.3376, 0.0868], ["H", "16b", 0.1085, 0.1585, 0.8867], ["F", "16b", 0.0208, 0.4695, 0.5419], ["F", "16b", 0.0633, 0.0138, 0.5384], ["F", "16b", 0.0911, 0.061, 0.0472], ["F", "16b", 0.1071, 0.2429, 0.2782]], "relaxed_in": "r²SCAN+rVV10", "starting_structure": "a measured one from the Crystallography Open Database"}, "values": {"gap_slope_with_pressure_meV_per_GPa": null, "gap_slope_with_log_volume_eV": null, "least_direct_gap_slope_with_log_volume_eV": null, "hydrostatic_bulk_modulus_GPa": null}, "ground_state": {"method": "r²SCAN+rVV10", "program": "dft", "energy_above_hull_meV_per_atom": 91, "band_gap_eV": 4.73, "magnetic_order": "none"}, "notes_on_the_results": {"notes": ["Under pressure the structure rearranges, with atoms moving by up to 0.17 Å, so the numbers that follow may be far off, and don't count as results. With 2% less and more volume (steps of 0.02 in ln V), and the shape and atoms relaxed, the pressure changes by +0.73 and −0.66 GPa, which is a bulk modulus of 34.8 GPa. Each 1% of volume changes a by 0.31%, b by 0.41% and c by 0.28%. The r²SCAN+rVV10 gap changes by +28 meV when squeezed and by −30 meV when stretched, so dE/d ln V is −1.45 eV and dE/dP is 41.7 meV per GPa. The least direct gap changes by −17 meV when squeezed and by +10 meV when stretched, so its dE/d ln V is 0.66 eV and its dE/dP is −18.8 meV per GPa.", "Its elastic constants didn't settle whether the structure is mechanically stable, and these results are for it with its symmetry kept."]}, "run_times": {"this_property": ["r²SCAN+rVV10 relaxation in a fixed cell, 8 runs (72 atoms, 96 k-points): from 82 s (1 step) to 11 min (10 steps) on 16 vCPUs, summing to 39 min.", "r²SCAN+rVV10 single point with band energies, 3 runs (72 atoms, 40 k-points): from 58 s (bands at 39 k-points) to 71 s (bands at 40 k-points) on 16 vCPUs (Intel Xeon), summing to 3.2 min.", "Together these used 11 vCPU-hours."]}}